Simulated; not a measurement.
{"formula": "ScF3", "space_group": "R-3c", "property": "band gap", "method": {"name": "HSE06, without phonons or spin–orbit coupling, but for the values that name the coupling", "program": "dft"}, "caution": "The crystal's structure or ground state is in some doubt; see the notes after the results.", "structure": {"cell": {"a": 5.639, "c": 13.953}, "sites": [["Sc", "6b", 0, 0, 0], ["F", "18e", 0.4562, 0, 0.25]], "relaxed_in": "r²SCAN", "starting_structure": "a calculated one from the Open Quantum Materials Database"}, "values": {"band_gap_eV": 8.88, "gap_type": "direct", "valence_top_at": "Γ", "conduction_bottom_at": "Γ", "least_direct_gap_eV": 8.88, "band_gap_with_spin_orbit_eV": 8.86}, "ground_state": {"method": "r²SCAN", "program": "dft", "energy_above_hull_meV_per_atom": 0, "band_gap_eV": 7.06, "magnetic_order": "none"}, "notes_on_the_results": {"notes": ["The gap with spin–orbit coupling is HSE06's, less the 0.02 eV that the coupling takes from the gap in r²SCAN on this structure.", "The remaining notes are on the crystal's structure and ground state.", "The crystal's relaxation moved far from the starting structure."], "on_the_method": {"known_error": "In our tests on 19 halides to which it gave over 6 eV, HSE06 was 2 eV narrower than the measured gap on average."}}, "run_times": {"this_property": ["HSE06 single point with band energies (8 atoms, 50 k-points, bands at 2 k-points): 8 s on 16 vCPUs (AMD EPYC).", "r²SCAN+SOC single point with band energies (8 atoms, 4×4×4 k-mesh, with a search for the band edges over many further k-points): 5 s on 16 vCPUs (AMD EPYC).", "Together these used 3.5 vCPU-minutes.", "Of these, the runs added for a study of the band edges with spin–orbit coupling (methods run: r²SCAN+SOC) used 80 vCPU-seconds.", "A calculation may also rest on runs that weren't added for it."]}}